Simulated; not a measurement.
{"formula": "Sc2HfZr6", "space_group": "C2/m", "property": "relaxed structure and formation energy", "method": {"name": "r²SCAN", "program": "dft", "known_error": "On alloys and other crystals with few anions or none in our tests, it missed measured formation enthalpies by 0.05 eV per atom and volumes by 1.5% on average. Its competing phases and elements may have used any of our builds. Put on one zero, their energies agreed within 0.13 meV per atom in nine of ten, but about one magnetic run in fifty ended in another state."}, "notes": ["A learned potential took the relaxation's first steps, and DFT finished it. No distortion of lower symmetry was looked for, except any that an order of spins or orbitals brings, so the crystal may be unstable against one.", "In our tests the cohesive energies of 22 transition metals missed by 0.4 eV per atom on average, and a compound carries its elements' errors in proportion.", "The states at the Fermi level are averaged over about 0.1 eV.", "A label such as Zr1 counts that element's sites, in the structure's order.", "The formation energy is relative to hcp Sc (ferromagnetic in r²SCAN, unlike the real metal; the moments lower that metal by about 40 meV per Sc atom), hcp Hf and ω-Zr (lower in r²SCAN than its usual form).", "Our list of phases has no other structure of this formula, so none was compared."], "values": {"formation_energy_eV_per_atom": 0.038, "energy_above_hull_meV_per_atom": 66, "cohesive_energy_eV_per_atom": 5.36, "band_gap_eV": 0.0, "states_at_fermi_level_per_eV_per_atom": 1.07, "unenhanced_sommerfeld_coefficient_mJ_per_K2_per_mol_of_atoms": 2.51, "density_g_per_cm3": 6.4, "volume_Å3_per_atom": 23.51, "magnetic_order": "none", "formation_energy_with_spin_orbit_eV_per_atom": 0.037, "band_gap_with_spin_orbit_eV": 0.0, "states_at_fermi_level_with_spin_orbit_per_eV_per_atom": 1.07, "dimensions_of_bonding": 3, "is_polar": false, "nearest_neighbours_Å": {"Sc–Zr": 3.14, "Zr–Zr": 3.15, "Sc–Hf": 3.16}, "neighbours": {"Sc": "8 Zr at 3.14 to 3.26 Å, 2 Hf at 3.16 Å and 2 Sc at 3.24 Å [anticuboctahedron]", "Hf": "4 Sc at 3.16 Å, 6 Zr (2 at 3.18 and 4 at 3.22 Å) and 2 Hf at 3.24 Å [cuboctahedron]", "Zr1": "7 Zr (2 at 3.16, 1 at 3.18 and 4 at 3.24 Å), 1 Hf at 3.18 Å and 4 Sc (2 at 3.22 and 2 at 3.26 Å) [anticuboctahedron]", "Zr2": "9 Zr (1 at 3.15, 2 at 3.20 and 6 at 3.24 Å) and 3 Sc (1 at 3.21 and 2 at 3.25 Å) [anticuboctahedron]", "Zr3": "1 Sc at 3.14 Å, 9 Zr at 3.15 to 3.31 Å and 2 Hf at 3.22 Å [cuboctahedron]"}, "lowest_mixture_of_other_formulas": [{"formula": "ScHfZr4", "space_group": "Immm", "share_of_atoms": 0.667, "formation_energy_eV_per_atom": -0.035, "structure_is_from": "OQMD"}, {"formula": "ScZr8", "space_group": "P6/mmm", "share_of_atoms": 0.25, "formation_energy_eV_per_atom": -0.02, "structure_is_by_analogy": true}, {"formula": "Sc", "share_of_atoms": 0.083}], "energy_above_that_mixture_meV_per_atom": 66}, "structure": {"cell": {"a": 16.928, "b": 3.238, "c": 7.94, "beta": 103.55}, "sites": [["Sc", "4i", 0.4064, 0, 0.6714], ["Hf", "2a", 0, 0, 0], ["Zr", "4i", 0.0733, 0, 0.6667], ["Zr", "4i", 0.2604, 0, 0.33], ["Zr", "4i", 0.3356, 0, 0.0028]], "relaxed_in": "r²SCAN", "before_relaxation": {"source": "a calculated one from the Alexandria database", "space_group": "C2/m", "cell": {"a": 16.864, "b": 3.223, "c": 7.95, "beta": 103.63}, "sites": [["Sc", "4i", 0.4068, 0, 0.6712], ["Hf", "2a", 0, 0, 0], ["Zr", "4i", 0.0735, 0, 0.6664], ["Zr", "4i", 0.2603, 0, 0.3303], ["Zr", "4i", 0.3358, 0, 0.0021]]}}, "notes_on_the_results": {"notes": ["The values with spin–orbit coupling rest on a further run, with no atom moved. All the others leave it out. The coupling's change in the states at the Fermi level is only rough, above all near a band's edge, since its tetrahedra aren't corrected for the bands' curvature.", "The hull is built from a list of measured and predicted phases of these elements, in the same method. Most of those were relaxed by a learned potential and then loosely by DFT, which in a few left the potential's cell as it was. Where a further search of such a phase's structure and magnetic order ended lower and lowers the hull, that result counts.", "No lower state came from starting with parallel or opposed spins."]}, "run_times": {"relaxation_and_ground_state": ["The learned potential PET-MAD, first guess at the structure, which DFT may not use (9 atoms): 10 s on 4 vCPUs (AMD EPYC).", "r²SCAN single point, 2 runs (9 atoms): 16 s (192 k-points, light settings) and 25 s (60 k-points, spin-polarised) on 4 vCPUs (AMD EPYC).", "r²SCAN single point, 18 runs: from 8 s (9 atoms, 192 k-points, spin-polarised, light settings) to 32 s (18 atoms, 96 k-points, spin-polarised, light settings) on 16 vCPUs, summing to 4.5 min.", "r²SCAN relaxation (9 atoms, 192 k-points, 5 steps): 13 s on 16 vCPUs (AMD EPYC).", "r²SCAN single point with band energies (9 atoms, 240 k-points, bands at 320 k-points): 14 s on 16 vCPUs (Intel Xeon).", "r²SCAN single point with density of states (9 atoms, 96 k-points, 768-point k-mesh for the density of states): 13 s on 16 vCPUs (AMD EPYC).", "r²SCAN+SOC single point with density of states (9 atoms, 96 k-points, 768-point k-mesh for the density of states): 41 s on 16 vCPUs (AMD EPYC).", "Together these used 98 vCPU-minutes."]}}